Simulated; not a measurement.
{"formula": "Zn(NH3)2Cl", "space_group": "C2/c", "property": "plasma frequency and Fermi velocity", "method": {"name": "r²SCAN+rVV10", "program": "The DFT code and BoltzTraP2 26.3.1", "known_error": "In our tests on 28 metals, its plasma frequencies missed the measured ones by 13% in the median and were mostly too high, most of all in the magnets Fe and FeSn, at 1.7 and 2.6 times the measured."}, "caution": "Some of these results are doubtful; see the notes after them.", "structure": {"cell": {"a": 8.863, "b": 15.675, "c": 3.631, "beta": 111.94}, "sites": [["Zn", "4e", 0, 0.0595, 0.25], ["N", "8f", 0.1828, 0.1456, 0.4626], ["H", "8f", 0.1323, 0.1997, 0.5295], ["H", "8f", 0.2182, 0.3687, 0.2883], ["H", "8f", 0.2658, 0.3353, 0.7329], ["Cl", "4e", 0, 0.6993, 0.25]], "relaxed_in": "r²SCAN+rVV10", "starting_structure": "a calculated one from the Alexandria database"}, "values": {"plasma_frequency_eV": null, "rms_fermi_velocity_1e5_m_per_s": null, "resistivity_times_mean_free_path_1e-16_ohm_m2": null}, "ground_state": {"method": "r²SCAN+rVV10", "program": "dft", "energy_above_hull_meV_per_atom": 70, "magnetic_order": "none"}, "notes_on_the_results": {"notes": ["The sums over the Fermi surface are at 300 K, without spin–orbit coupling. The plasma frequency is Drude's, unscreened. All electrons are taken to have one mean free path λ, which isn't calculated. Correlations that make electrons heavier are left out. The figures below failed a check, so they are only a guide, and aren't given as values.", "The plasma frequency is 1.62 eV along c, 0.05 along b and 0.05 normal to the bc plane, with a root mean square of 0.93. The root-mean-square velocity is 4.17 × 10⁵ m/s. On their own k-mesh, these sums have 0.023 states per eV and atom at the Fermi level.", "The resistivity times λ is 91.4 × 10⁻¹⁶ Ω m² along c, 46000 normal to the bc plane and 50000 along b, with a harmonic mean of 273. A product of over 999 isn't given as a value, since it is only rough, and the k-mesh's noise can make it far too low.", "These figures aren't settled: between the two densest k-meshes that were used, the lowest, the middle and the highest plasma frequency differ by 0.29, 0.21 and 0.18 eV, and their root mean square by 14%.", "These figures fail our check of the slopes at some points, where the interpolated ones are about 35% too shallow.", "The remaining notes are on the crystal's structure and ground state.", "The ground state's bands, in r²SCAN+rVV10, touch or overlap only slightly, and that functional can close a real gap."]}, "run_times": {"this_property": ["r²SCAN+rVV10 single point with band energies, 17 runs (20 atoms, 192 k-points): from 7 s (bands at 320 k-points) to 88 s (bands at 2,648 k-points) on 16 vCPUs, summing to 9.7 min.", "BoltzTraP2, band interpolation and Boltzmann transport, 4 runs (20 atoms, 2 bands): from 2 s (99 irreducible k-points) to 14 s (1,957 irreducible k-points) on 4 vCPUs (Intel Xeon), summing to 23 s.", "BoltzTraP2, band interpolation and Boltzmann transport, 2 runs (20 atoms, 2 bands): 79 s (5,624 irreducible k-points) and 14 min (15,885 irreducible k-points) on 32 vCPUs.", "Together these used 11 vCPU-hours."]}}